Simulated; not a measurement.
{"formula": "BaCrAsO6", "space_group": "P312", "property": "magnetic ordering temperature, exchange couplings and magnons", "method": {"name": "r²SCAN+U (U = 1 eV on Cr) fit to collinear orders' energies, with a classical Monte Carlo", "program": "The DFT code and UppASD 6.0.2", "known_error": "On oxides and fluorides with a U it was mostly too low, and came within a quarter of the measured ordering temperature for 7 of 9 in our first test but only 1 of 11 in a second, where it gave 0.1 to 2 times the measured one, and it was far too high for a ferromagnetic iodide."}, "notes": ["These values belong to the calculated collinear order, which may well not be the real one, and another order would have others.", "The couplings are from the energies of collinear orders, with the relaxed crystal held. 16 runs were made, in cells of up to 36 atoms. The k-meshes have 18 to 48 points.", "The model leaves out anisotropy, which can hold a collinear order against a small gain.", "The Curie–Weiss temperature is much rougher than an ordering temperature, and can have the wrong sign where couplings compete.", "A coupling's neighbours are the number of such pairs that an atom of its first site has, on average.", "With the same couplings, quantum spins S would have mean-field and Curie–Weiss temperatures (S + 1)/S times as large as these classical ones.", "With a U the couplings and magnons may still be too strong. Classical spins order too low, which can hide that in the temperature.", "The remaining notes are on the crystal's structure and ground state.", "In our tests on oxides, the gap in r²SCAN with a U missed measured ones by 0.5 eV on average, and was about as often too wide as too narrow.", "r²SCAN+U can choose the wrong magnetic order, or give one to a crystal that really has none."], "caution": "Some of these results are doubtful; see the notes after them.", "structure": {"cell": {"a": 4.968, "c": 5.719}, "sites": [["Ba", "1a", 0, 0, 0], ["Cr", "1d", "1/3", "2/3", 0.5], ["As", "1f", "2/3", "1/3", 0.5], ["O", "6l", 0.407, 0.0038, 0.6858]], "relaxed_in": "r²SCAN+U (U = 1 eV on Cr)", "starting_structure": "a calculated one from the Alexandria database"}, "values": {"neel_temperature_K": null, "mean_field_temperature_K": null, "curie_weiss_temperature_K": -7.8, "model_keeps_the_order": false, "magnon_bandwidth_meV": null, "mean_spins_with_what_they_induce_μB": {"Cr": 1.0}, "chief_couplings": [{"pair": "Cr–Cr", "distance_Å": 4.97, "neighbours": 6, "spins": "67% opposed", "J_meV": -0.32}, {"pair": "Cr–Cr", "distance_Å": 5.72, "neighbours": 2, "spins": "opposed", "J_meV": -0.06}, {"pair": "Cr–Cr", "distance_Å": 7.58, "neighbours": 6, "spins": "33% opposed", "J_meV": 0.01}, {"pair": "Cr–Cr", "distance_Å": 8.6, "neighbours": 6, "spins": "67% opposed", "J_meV": -0.01}]}, "ground_state": {"method": "r²SCAN+U", "program": "dft", "energy_above_hull_meV_per_atom": 120, "magnetic_order": "antiferromagnetic"}, "notes_on_the_results": {"notes": ["They are fitted to E = −Σ J e·e over pairs of unit vectors, so a positive J favours parallel spins. There are 5 couplings, out to 8.6 Å, which take in those of longer bonds. Of the couplings, 1 is too small to tell from none, and taken as none. The fit misses the energies by 0.00 meV per spin, where those energies span 1.4 meV per spin.", "All of one atom's couplings add up to: Cr +0.79 meV. In such a sum each counts as positive where it favours this order. In the model, parallel spins lie 1.4 meV per spin above this order, with the structure held.", "Cooled in UppASD, the model ends in a spiral or canted state, 0.14 meV per spin below this order. That gain is 25.8% of the cooled state's energy. In that state the Cr–Cr pairs at 4.97 Å that are parallel in this order have a mean cosine of −0.50, and the Cr–Cr pairs at 4.97 Å that are opposed in this order have a mean cosine of −0.50.", "In a classical Monte Carlo (UppASD) the cooled state orders at 2.0 K, against 4.1 K in mean field. Since that state isn't the collinear order that was calculated, neither of its temperatures is given as a value."]}, "run_times": {"this_property": ["r²SCAN+U single point, 6 runs (18 atoms, spin-polarised): from 17 s (48 k-points) to 35 s (36 k-points) on 4 vCPUs (AMD EPYC), summing to 2.8 min.", "r²SCAN+U single point, 10 runs (36 atoms, spin-polarised): from 16 s (18 k-points) to 31 s (24 k-points) on 16 vCPUs (AMD EPYC), summing to 3.9 min.", "UppASD, classical Heisenberg Monte Carlo temperature scan with the model's ground state (2 spins and 20 couplings per cell, supercells of some thousands of spins): 28 s on 16 vCPUs (Intel Xeon).", "Together these used 80 vCPU-minutes."]}}